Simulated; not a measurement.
{"formula": "Nb2AlC", "space_group": "P6_3/mmc", "property": "dilute substitutional solute", "of": {"solute": "Cu"}, "method": {"name": "r²SCAN supercell, relaxed in a fixed cell and corrected for its strain", "program": "dft", "known_error": "In pure non-magnetic metals, plain r²SCAN missed 22 measured heats of solution by 0.13 eV on average and up to 0.5, 32 changes of volume by 0.6 Å³ and up to 3.8, with transition metals' the worst, and 18 bindings with a vacancy by 0.07 eV and up to 0.2, and all three heats at saturation were 0.3 to 0.7 eV too high; no compound was checked."}, "notes": ["One atom of Cu took the place of one of Al or Nb or C in a supercell of 72 atoms that repeats every 9.3 Å, and the atoms were relaxed in the fixed cell. Each of three unlike sites was calculated.", "Only the kinds of vacancy beside the solute were calculated, and the host's commonest may be another."], "values": {"replaces": "Al", "heat_of_solution_from_its_element_eV": 0.92, "chemical_potential_of_the_replaced_atom_for_that_heat_from_its_element_eV": -0.49, "heat_of_solution_at_saturation_eV": 1.44, "change_of_volume_Å3_per_solute_atom": 2.0, "strongest_binding_with_a_neighbouring_vacancy_that_is_not_rare_at_that_chemical_potential_eV": -0.18, "that_vacancy_is_of": "Al"}, "structure": {"cell": {"a": 3.104, "c": 13.954}, "sites": [["Nb", "4f", "1/3", "2/3", 0.5894], ["Al", "2c", "1/3", "2/3", 0.25], ["C", "2a", 0, 0, 0]], "relaxed_in": "r²SCAN", "starting_structure": "a calculated one from the Materials Project"}, "ground_state": {"method": "r²SCAN", "program": "dft", "energy_above_hull_meV_per_atom": 1, "magnetic_order": "none"}, "notes_on_the_results": {"notes": ["Its heat of solution on Al is 0.92 eV, counted from fcc Cu (space group Fm-3m). That is for the growth of the host that favours the solute most, with a chemical potential, counted from the element at 0 K, of −0.49 eV for Al, in equilibrium with solid NbAl₃ from the Materials Project, solid Nb₆C₅ from the Materials Project and solid Nb₃Al₂C from the Materials Project. The heat would be 2.41 eV on Nb and 3.88 eV on C, in the growth that favours each. At saturation the heat on Al is 1.44 eV, with chemical potentials, counted from the elements at 0 K, of −0.52 eV for Cu and −0.49 eV for Al, in equilibrium with solid NbAl₃ from the Materials Project, solid Nb₆C₅ from the Materials Project, solid Nb₃Al₂C from the Materials Project and solid Nb₂CuAl₃ from OQMD. That heat depends on how stable solid Nb₂CuAl₃ really is, for which only a predicted structure was used. The higher the heat at saturation, the less dissolves.", "With the Cu on Al, relaxing moves the nearest atoms: 6 Nb by 0.01 Å outwards; 6 Al by 0.08 Å inwards. The Cu stays on the site, and as nearest neighbours has 6 Nb at 2.88 Å and 6 Al at 3.03 Å. By the cell's stress and the host's bulk modulus, each atom of Cu would swell the crystal by 2.0 Å³, or 14% of a mean atom's volume. The Cu has next to no moment.", "On Nb the Cu would change the volume by −0.3 Å³, and has 3 C at 2.26 Å. On C it would change the volume by +12.6 Å³, and has 6 Nb at 2.35 Å.", "Its binding energy with a vacancy of Al at 3.10 Å is −0.18 eV, so they repel. There the Cu, which is on Al, moves 0.10 Å away from the empty site. With other neighbours it is −0.02 eV for Nb at 2.87 Å. Each is counted from the solute and the vacancy in cells of their own, with every cell corrected for its strain. A lone vacancy takes 2.76 eV on Al and 3.54 eV on Nb, in the growth for which the heat of solution is given. A kind that takes over 0.3 eV more than the cheapest is rare, and its binding doesn't count.", "No site between the atoms was calculated. Each cell was relaxed again after the Cu, or a lone vacancy's neighbour, had been pushed 0.3 Å off its place, so that no symmetry could hold it. That gained no more than 0.02 eV. A lower form may still have been missed. Zero-point motion and the entropy of vibrations are left out."]}, "run_times": {"this_property": ["Choice of a supercell: 4 s on 16 vCPUs (AMD EPYC).", "r²SCAN single point (8 atoms, 2,205 k-points): 12 s on 4 vCPUs (AMD EPYC).", "r²SCAN single point, 2 runs (8 atoms, 2,205 k-points): 15 to 16 s each on 4 vCPUs (AMD EPYC).", "r²SCAN single point, 16 runs: from 30 s (72 atoms, 18 k-points, spin-polarised) to 4.0 min (71 atoms, 245 k-points) on 16 vCPUs (AMD EPYC), summing to 23 min.", "r²SCAN relaxation in a fixed cell, 21 runs (18 k-points): from 21 s (72 atoms, 4 steps) to 2.3 min (72 atoms, 5 steps) on 16 vCPUs, summing to 17 min.", "Together these used 11 vCPU-hours.", "Its runs, timed or not, include those on the perfect crystal, but not any shared ones behind its elements' energies and its competing phases."]}}